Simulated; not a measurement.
{"formula": "CeY2N3", "space_group": "P-3m1", "property": "orbital make-up of the electronic states", "method": {"name": "r²SCAN, with Löwdin's projections of the states", "program": "our DFT code", "known_error": "In our tests on 61 crystals, our DFT code and VASP agreed within 0.05 eV on a centre and 1 point on a share nine times in ten, but another choice of orbitals often changes a share by 10 to 60% of itself, and typically moves a centre by 0.1 eV, or by 0.3 for an early metal's d and 0.7 for a metal's p."}, "notes": ["Our DFT code projects the states on free atoms' orbitals, made orthogonal by Löwdin's method, and our own script averages over energy, so counts and shares are approximate.", "A shell's centre is the mean energy of the middle 80% of its filled states, over all its element's atoms, and its marks are the means around their 10% and 90% points. Its count includes its share of the bonds, so a formally empty shell has one too.", "What a shell has below the lowest energy that is counted, as in the 2s bands of N, O and F, is left out, so its count can be short.", "Energies are from the Fermi level, and states are counted down to −12 eV. A shell may have gaps between its marks, so its centre is a mean and needn't be a level. Weight in a distant band can pull a mark far out, and the centre too.", "Densities of states are of both spins, and are converged to about 5%, except beside narrow peaks and in dips. Those at the Fermi level are averaged over about 0.1 eV, so beside a steep edge they take in its tail.", "The rest of the states lies in shells that aren't named, such as most elements' outer s, or in no orbital, as between the atoms. Most metals' empty p shells aren't projected on, so their neighbours' counts and shares take in part of that weight.", "The d shells of Ce and Y are wide enough to take in part of the neighbours' states, so their weight in the filled states and at the Fermi level can be too high.", "These states are calculated without spin–orbit coupling, which would split Ce 4f.", "The remaining notes are on the crystal's structure and ground state.", "r²SCAN leaves the 4f electron of trivalent Ce at the Fermi level, which can make an insulator a metal. A partly filled 4f shell has several states in r²SCAN, and a calculation can end in one that is up to 0.1 eV per atom above the lowest.", "r²SCAN can give a metal moments that are too large, or that the real one lacks, and can choose the wrong order."], "caution": "The crystal's structure or ground state is in some doubt; see the notes after the results.", "structure": {"cell": {"a": 3.5, "c": 8.603}, "sites": [["Ce", "1a", 0, 0, 0], ["Y", "2d", "1/3", "2/3", 0.3385], ["N", "1b", 0, 0, 0.5], ["N", "2d", "1/3", "2/3", 0.8292]], "relaxed_in": "r²SCAN", "starting_structure": "a calculated one from the Alexandria database"}, "values": {"filled_shells": {"Ce 5d": {"electrons_per_atom": 1.6, "centre_eV": -3.17, "lower_mark_eV": -4.3, "upper_mark_eV": -1.4}, "Ce 4f": {"electrons_per_atom": 1.0, "centre_eV": -1.16, "lower_mark_eV": -3.2, "upper_mark_eV": -0.1}, "Y 4d": {"electrons_per_atom": 1.4, "centre_eV": -3.03, "lower_mark_eV": -4.3, "upper_mark_eV": -1.6}, "N 2p": {"electrons_per_atom": 4.1, "centre_eV": -2.97, "lower_mark_eV": -4.1, "upper_mark_eV": -2.1}}, "states_at_the_fermi_level_per_eV_per_atom": 0.33, "mean_states_per_eV_per_atom_in_ranges_from_the_fermi_level": {"−1.5 to 0 eV": 0.11, "−0.3 to 0 eV": 0.32, "0 to 0.3 eV": 0.37, "0 to 1.5 eV": 1.33}, "shares_at_the_fermi_level_percent": {"Ce 4f": 69, "Y 4d": 17, "Ce 5d": 10, "N 2p": 4, "the rest": 1}, "states_at_the_fermi_level_per_eV_per_atom_of_its_element": {"Ce 5d": 0.2, "Ce 4f": 1.34, "Y 4d": 0.16, "N 2p": 0.028}}, "ground_state": {"method": "r²SCAN", "program": "our DFT code", "energy_above_hull_meV_per_atom": 12, "magnetic_order": "ferromagnetic", "kind_of_order_is_decided_in_this_method": false}, "notes_on_the_results": {"notes": ["Within 1.5 eV of the Fermi level the density of states, per eV and atom and averaged over about 0.1 eV, is highest (3.18) at +1.05 eV. It stays above half of that from +0.78 to +1.33 eV. Unaveraged, it is under 0.002, as in a gap or a very light band, from about −1.68 to −0.93 eV.", "The remaining notes are on the crystal's structure and ground state.", "The magnetic order is undecided, since the lowest states are too close to rank with confidence."]}, "run_times": {"this_property": ["Our DFT code, r²SCAN single point with density of states (6 atoms, 576 k-points, 3,872-point k-mesh for the density of states, spin-polarised): 25 s on 16 vCPUs (Intel Xeon)."]}}